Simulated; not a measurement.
{"fragment": "NiCl2", "formula": "NiCl2", "face": "NiSi₂(111)", "about": "Part of a network of reactions for the thermal atomic layer deposition of NiSi2 on itself. The slab was cut from the crystal at rev-vdW-DF2's lattice (a = 5.437 Å), and is 10.9 Å thick, with its lowest 50% of atoms held and Si outermost. In rev-vdW-DF2 it had the lowest surface energy of 18 endings of 9 low-index faces that aren't polar, each in its smallest cell, at chemical potentials midway between those of the film's equilibria with its two neighbouring solids. In rev-vdW-DF2's tests of this slab with Cl, CO and an adatom, a finer k-mesh than the energies' moved an energy of adsorption by up to 0.02 eV (2.5%), a wider cell (where the site was the same) by 0.009 eV (1.1%), and more held layers by 0.01 eV (1.2%), where the percentages are of those energies' mean size.", "method": "Plane-wave PAW DFT. rev-vdW-DF2 made the structures and vibrations, from starts that learned potentials proposed, and r²SCAN+rVV10, optB88-vdW and RPBE are single points on those structures. optB88-vdW is close kin to rev-vdW-DF2, so their agreement shows little, and RPBE has no dispersion, so it binds large fragments too weakly. A star marks what is adsorbed. Each fragment is alone in its cell on a clean face, where a film that grows is crowded and rough. Energies are electronic, with no zero-point energy unless they say so. The slab is Ni36Si72, with its lowest 54 atoms held, in a cell of 1.15 nm² by 27.5 Å, with a dipole correction. Its k-mesh is 2×2 shifted for structures and 3×3 shifted for energies, which are extrapolated from a Gaussian smearing of 0.2 eV. Each energy had a search for lower electronic states. rev-vdW-DF2's also tested for a magnet, and the other methods have spin only where it found one. Free molecules and solids were relaxed in rev-vdW-DF2 too, in cells and meshes of their own, and each method has one cutoff for them and the slab. Atoms count as bonded within 1.22 times the sum of their covalent radii plus 0.1 Å, and hollows of different stacking aren't told apart. Wavenumbers are with the slab held still, so by the reduced mass the stretch of a bond to one of its atoms is too low, by up to about half where that atom is much the lighter.", "search": "The learned potential PET-MAD relaxed 48 starts, which were made by bringing the free molecule down onto the face, and as that could put its centre on the slab, 48 more that were docked. It then tried 32 changes to the lowest. Another learned potential relaxed 48 more starts. DFT relaxed 5 of the proposed structures.", "known_errors": ["Against 9 binding energies of H, O and small molecules on Ru, Rh and Ir, derived from measurements, the mean absolute error was 0.33 eV (29% of the mean size) in rev-vdW-DF2, 0.49 (43%) in r²SCAN+rVV10, 0.33 (29%) in optB88-vdW and 0.29 (25%) in RPBE. In rev-vdW-DF2, all of them were too strong. RPBE's error is mostly that of NH₃ and two alkanes, which it binds too weakly or not at all. In rev-vdW-DF2, 7 differences between them of over 0.2 eV (0.61 on average) were 25% off, and 100% had the right sign. So rev-vdW-DF2 missed our pass mark (0.2 eV and 25%, with differences under 50% off and 85% right in sign). Trends between faces are barely tested. No measured case had a halogen, a precursor or a large ligand, or was on Mo or a compound.", "In all 26 whole reactions that were checked against tabulated enthalpies (of metal halides, carbonyls and RuO₄), all four methods put the way from the gaseous precursor to the film too far uphill, by a mean 1.6 to 1.9 eV a molecule (47% to 57% of the mean size). Their spread doesn't show this error, and how it's shared among the steps is unknown.", "A random 75 early fragments were searched again, about three times as hard and from another seed. In rev-vdW-DF2 that found a state over 0.1 eV lower (3% of a mean formation energy) in 6 of them, by at most 0.8 eV. The larger ones among them had had about 50 to 65 starts on PET-MAD, where later ones have 112."], "first_starts_that_became_something_else_on_PET-MAD": {"NiCl* + Cl*": 17, "Ni* + 2 Cl*": 1}, "adsorption_energy_eV": {"reaction": "NiCl2(g) → NiCl2*", "unpaired_electrons_in_the_gas": 2, "rev-vdW-DF2": -3.18, "r²SCAN+rVV10": -2.77, "optB88-vdW": -3.18, "RPBE": -2.14, "range": "1.04 eV, 37% of their mean size (0.41 eV without RPBE)", "signs": "agree"}, "formation_energy_eV": {"reaction": "Ni(solid) + 2 HCl(g) → NiCl2* + H2(g)", "rev-vdW-DF2": -1.75, "r²SCAN+rVV10": -1.69, "optB88-vdW": -1.91, "RPBE": -1.18, "range": "0.73 eV, 45% of their mean size (0.22 eV without RPBE)", "signs": "agree"}, "desorption": {"about": "Whole, by detailed balance with an ideal gas, assuming that every collision sticks with no barrier, on 15 sites a nm². It may react sooner. The adsorbate's atoms vibrate harmonically on a rigid slab, with imaginary modes and those under 50 cm⁻¹ raised to that, which understates the entropy of what is loosely bound.", "°C": [200, 300, 400], "rev-vdW-DF2_zero_point_change_on_adsorbing_eV": 0.01, "free_energy_of_adsorption_at_10_Pa_eV": {"rev-vdW-DF2": [-1.93, -1.68, -1.43], "r²SCAN+rVV10": [-1.52, -1.27, -1.02], "optB88-vdW": [-1.93, -1.68, -1.43], "RPBE": [-0.9, -0.64, -0.4]}, "log10_rate_constant_per_s": {"rev-vdW-DF2": [-16.7, -11.0, -7.0], "r²SCAN+rVV10": [-12.3, -7.3, -3.9], "optB88-vdW": [-16.7, -11.0, -6.9], "RPBE": [-5.7, -1.9, 0.8], "range": [11.0, 9.1, 7.8], "range_without_RPBE": [4.4, 3.7, 3.1]}}, "in_rev-vdW-DF2": {"bonded": "Ni to 1 Ni and 2 Si; Cl to 1 Si (×2)", "bonds_to_the_slab_Å": {"Ni1–Si(s)": [2.32, 2.32], "Ni1–Ni(s)": [2.5], "Cl2–Si(s)": [2.46], "Cl3–Si(s)": [2.23]}, "own_bonds_Å": {"Ni1–Cl2": 2.23, "Ni1–Cl3": 2.46}, "bader_charge_e": -1.03, "bader_charges_e": {"Ni1": 0.19, "Cl2": -0.56, "Cl3": -0.66}, "work_function_eV": {"clean": 4.74, "with_it": 5.05}, "d_band_centre_of_the_bonded_atoms_when_clean_eV": -2.67, "largest_move_of_a_slab_atom_Å": 0.19, "wavenumbers_cm-1": "62 75 85 86 126 146 167 236 256", "poses_and_their_eV_above_it_on_the_structures_mesh": [["Ni to 1 Ni and 2 Si; Cl to 1 Si (×2)", 0.0], ["Ni to 1 Ni and 2 Si; Cl to 1 Si (×2)", 0.03], ["Ni to 1 Ni and 3 Si; Cl to 1 Si (×2)", 0.04]], "structure_Å": "Ni1 0.00 0.00 1.41; Cl2 -1.79 1.03 2.24; Cl3 2.04 -1.18 2.13; Ni(s) 0.84 -0.49 -0.90; Si(s) -1.05 -1.54 0.04; Si(s) 0.81 1.68 0.04; Si(s) -2.87 1.66 0.12; Si(s) 2.70 -1.56 0.04"}, "run_times": ["a search for a fragment's poses with the learned potential PET-MAD (111 atoms): 668 s on 16 vCPUs (AMD EPYC).", "relaxations with a learned potential, and not DFT (111 atoms): 8 s on one shared H100.", "rev-vdW-DF2 relaxation of a slab, 6 runs (108 to 111 atoms): 33 to 311 s each on 16 vCPUs (AMD EPYC).", "rev-vdW-DF2 single point on a slab, with a search for lower electronic states, 3 runs (108 to 111 atoms): 26 to 392 s each on 16 vCPUs (AMD EPYC).", "r²SCAN+rVV10 single point on a slab, with a search for lower electronic states, 2 runs (108 to 111 atoms): 128 to 227 s each on 16 vCPUs (AMD EPYC).", "optB88-vdW single point on a slab, with a search for lower electronic states, 2 runs (108 to 111 atoms): 47 to 54 s each on 16 vCPUs (AMD EPYC).", "RPBE single point on a slab, with a search for lower electronic states, 2 runs (108 to 111 atoms): 45 to 59 s each on 16 vCPUs (AMD EPYC).", "rev-vdW-DF2 force constants of an adsorbate by finite differences in the DFT code (111 atoms): 365 s on 16 vCPUs (AMD EPYC)."]}